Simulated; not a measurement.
{"material": "amorphous SiO₂/largely crystalline HfO₂ with an oxide layer of 75% Sr and 25% Nd", "family": "dipole layers between amorphous silica and largely crystalline hafnia", "design": {"dopant": "Nd", "codopant": "Sr", "share": 75}, "added_cations_1e14_per_cm2": {"Nd": 1.81, "Sr": 5.44}, "method": "Learned potentials made this structure. NEP89 quenched the two films, and PET-MAD relaxed them, and then, with every mass set to 25 u, melted the middle of the stack at 5000 K, held it at 3200 K for 4.5 ps, cooled it to 1400 K in 9 ps and then to 100 K, and relaxed it. r²SCAN in our DFT code at 500 eV (PAW, Γ point, dipole correction) then relaxed it for up to 12 steps, towards 0.12 eV/Å. Atoms tagged 0 stayed where the potentials put them, and those tagged 2 moved as one body. The undoped stacks' and crystalline oxides' values were calculated beforehand in our DFT code, with the same PAW files. A threshold shift is the vacuum step of a blank, which is the same stack with a layer of HfO₂, less this stack's. The learned potential is poor for open 4f shells, so it melted La in place of Nd, and only the DFT relaxation tells the two apart. There Nd is trivalent, with its 4f electrons held in the core, so their levels are left out of the gap.", "check_against_measurements": "This method missed its check: for six elements, differences between mean shifts were 0.32 V off, where 0.25 was allowed and predicting no change gives 0.44. That supports a large change's direction, and not its size. The other quantities are unchecked. No measured shift was compared for Nd. Measured with Sr alone, in other stacks: the most negative of five caps of unknown dose (Kirsch et al., Applied Physics Letters, 2008), whose shifts were 0.25 to 0.6 V in size (Sivasubramani et al., VLSI Symposium 2007).", "limits": "There is no silicon channel, gate metal or fixed charge, and the layer was put at the interface by hand. The potentials have no explicit long-range electrostatics. PET-MAD's energies favour large dipoles more than r²SCAN's do, so it probably exaggerates differences between layers. The slab's free faces can set its gap. The melt's height is fixed by an assumed volume for each oxide, which the added thickness mostly repeats.", "note": "This is one small glass. Its step scatters from glass to glass by 0.6 to 1.2 V, depending on the layer, so only the mean of many is a prediction. A state's shares are as our DFT code divides it among the atoms, and another division would give other shares.", "caution": "Some of these results are doubtful; see the notes after them.", "zero_of_the_shifts": "The blank only adds HfO₂ to HfO₂, which should shift nothing, yet its vacuum step lies 0.26 ± 0.05 V from that of the stack with no layer, for an unknown cause. So the zero of these shifts is unsure by about that much, and those from the blank were mostly more negative than the measured ones.", "threshold_shift_of_all_cells_V": {"mean": -0.955, "standard_error": 0.083, "cells": 128, "mean_from_the_stack_with_no_layer": -0.69}, "r2SCAN": {"vacuum_step_hafnia_less_silica_eV": -0.407, "slab_gap_eV": 3.878, "highest_filled_state_shares": {"O": 0.94, "Si": 0.0, "Hf": 0.05, "Nd": 0.0, "Sr": 0.01}, "lowest_empty_state_shares": {"O": 0.44, "Si": 0.0, "Hf": 0.35, "Nd": 0.21, "Sr": 0.0}, "threshold_shift_V": -1.417, "largest_force_left_eV_per_angstrom": 0.076, "dopants": {"Nd": {"effective_coordination_number": 4.55, "oxygen_bond_angstrom": 2.335, "share_of_its_oxygens_on_Si": 0.45, "share_of_its_oxygens_on_Hf": 0.64}, "Sr": {"effective_coordination_number": 5.18, "oxygen_bond_angstrom": 2.528, "share_of_its_oxygens_on_Si": 0.48, "share_of_its_oxygens_on_Hf": 0.67}}, "Si_O_Si_bridges": 42, "oxygens_on_one_Si": 12, "O_O_bonds": 0}, "structure_from_the_learned_potentials": {"cell_angstrom": [10.5, 10.5, 29.0], "elements": "O Si O O O O O O Si Si O O O Si O O O Si O O Si O O O Si Si O Si Si Si Si O O O O O O Si Si O Si O Si O O O O O Si Si O O O Si O O O Si O O Si O Si O O Si Si O O O O O Hf O O O Hf O O O O O O O O O Hf O Hf O O O O O O O Hf O O O O O Hf O Hf O O O Hf O Hf Hf Hf O O O Hf O Hf Hf O O O Hf Hf O Hf O Hf O O Hf O O O Hf O Hf Hf Hf O Hf O O O Nd Sr Sr Sr O O O Sr O Nd Sr Sr O O O O", "tags": "11000011000111110101000110110001100010001001010111000100100101010110100021211122221122221212212211122111121222221212111121122122212211111212211111111111111111111", "positions_angstrom": [[10.027, 4.176, 12.111], [0.744, 1.238, 9.357], [7.84, 9.416, 5.714], [8.157, 5.403, 7.504], [1.144, 0.239, 5.961], [3.814, 4.537, 5.702], [5.807, 8.848, 10.53], [6.62, 0.892, 9.805], [5.002, 1.686, 6.236], [2.759, 5.348, 6.664], [5.724, 2.92, 5.491], [4.067, 1.181, 11.919], [4.173, 10.493, 9.435], [3.357, 0.218, 10.805], [9.47, 8.257, 15.019], [4.187, 6.982, 12.145], [7.448, 3.324, 9.012], [10.131, 5.471, 11.132], [1.737, 1.59, 8.083], [3.456, 9.278, 11.606], [8.158, 5.497, 5.876], [0.932, 2.723, 5.763], [3.029, 6.828, 6.083], [9.298, 5.112, 9.776], [9.535, 8.307, 11.855], [9.995, 9.21, 8.767], [9.965, 8.65, 10.282], [0.427, 2.819, 11.913], [6.322, 9.556, 6.28], [4.019, 7.942, 6.698], [8.679, 4.283, 8.554], [5.038, 5.77, 10.079], [9.297, 6.707, 11.865], [1.177, 5.092, 6.563], [6.14, 9.698, 7.898], [0.122, 8.522, 5.718], [6.675, 0.717, 12.692], [4.744, 5.787, 8.56], [5.435, 4.437, 5.945], [9.903, 0.354, 8.816], [0.435, 8.225, 14.381], [5.652, 0.36, 5.62], [0.051, 3.935, 6.341], [4.77, 1.19, 14.495], [9.838, 3.474, 7.736], [5.02, 3.015, 10.105], [8.956, 8.503, 7.754], [1.8, 0.409, 10.391], [7.088, 9.766, 13.366], [6.134, 2.365, 9.184], [4.578, 7.365, 8.135], [5.369, 8.294, 5.866], [9.338, 4.465, 5.387], [4.89, 8.384, 11.841], [8.583, 6.984, 5.476], [2.973, 9.179, 6.608], [0.164, 2.387, 10.306], [1.333, 9.26, 6.565], [5.412, 1.902, 7.782], [2.021, 3.08, 12.043], [9.041, 8.372, 6.132], [1.509, 9.281, 15.095], [1.845, 1.586, 6.463], [8.249, 9.124, 12.407], [5.596, 4.886, 7.507], [5.305, 1.519, 13.002], [5.767, 10.074, 9.418], [3.397, 1.702, 6.054], [7.403, 10.017, 14.931], [3.217, 5.222, 8.247], [0.969, 8.95, 8.121], [6.674, 5.241, 5.246], [6.484, 7.763, 23.327], [3.085, 4.686, 17.517], [10.44, 6.024, 23.701], [9.307, 7.523, 17.782], [1.344, 10.117, 17.016], [9.136, 2.456, 20.017], [2.382, 9.521, 23.748], [5.186, 9.512, 23.697], [2.7, 4.265, 21.924], [10.481, 4.276, 21.737], [0.768, 0.602, 18.898], [7.3, 3.856, 15.489], [2.382, 6.015, 23.742], [7.956, 0.766, 21.936], [6.482, 0.764, 23.324], [7.628, 9.517, 23.754], [9.962, 4.259, 19.463], [10.487, 0.767, 21.74], [1.362, 1.421, 16.124], [10.432, 2.528, 23.691], [2.706, 0.766, 21.933], [5.482, 7.754, 18.672], [5.237, 7.757, 21.739], [7.959, 7.77, 21.943], [1.735, 3.378, 16.501], [9.844, 10.24, 16.997], [1.013, 5.783, 19.529], [5.23, 4.262, 21.731], [2.376, 2.52, 23.743], [3.188, 0.175, 17.817], [2.576, 0.771, 19.629], [9.328, 9.368, 20.035], [5.037, 3.452, 15.14], [10.489, 7.782, 21.748], [0.135, 3.882, 15.662], [7.953, 4.272, 21.931], [3.82, 6.014, 22.214], [7.623, 2.517, 23.742], [9.071, 6.02, 22.227], [1.232, 4.269, 23.32], [8.299, 8.839, 16.617], [5.235, 0.759, 21.736], [3.332, 2.586, 20.019], [5.185, 6.008, 23.693], [3.45, 7.911, 18.918], [7.496, 9.986, 18.039], [10.317, 7.636, 19.456], [5.407, 6.479, 16.893], [5.181, 2.515, 23.69], [3.537, 9.54, 20.126], [0.981, 6.735, 14.523], [1.238, 7.77, 23.331], [1.233, 0.769, 23.325], [3.752, 6.157, 19.997], [3.822, 9.516, 22.219], [7.628, 6.013, 23.752], [9.066, 2.521, 22.217], [3.725, 7.653, 16.898], [10.438, 9.528, 23.712], [3.817, 2.516, 22.213], [5.412, 2.599, 16.91], [4.89, 5.451, 15.243], [8.853, 4.602, 17.911], [7.218, 3.501, 17.381], [6.94, 7.395, 16.176], [6.478, 4.264, 23.319], [9.119, 0.593, 18.82], [9.075, 9.52, 22.231], [2.707, 7.768, 21.936], [2.628, 4.492, 19.365], [8.306, 1.879, 17.461], [8.999, 6.078, 20.154], [0.326, 8.691, 12.775], [6.539, 6.399, 20.034], [2.213, 1.21, 13.849], [9.278, 5.776, 15.646], [2.378, 7.553, 10.052], [10.486, 1.724, 12.999], [1.478, 8.431, 18.473], [6.109, 5.107, 18.192], [5.467, 0.218, 16.755], [5.43, 3.145, 13.068], [3.92, 4.332, 11.519], [9.287, 1.881, 15.121], [3.262, 7.109, 14.509], [3.06, 3.341, 14.981], [5.714, 8.847, 13.172], [1.066, 3.369, 18.567], [1.15, 5.868, 10.835]]}, "structure_after_r2SCAN": {"cell_angstrom": [10.5, 10.5, 29.0], "elements": "O Si O O O O O O Si Si O O O Si O O O Si O O Si O O O Si Si O Si Si Si Si O O O O O O Si Si O Si O Si O O O O O Si Si O O O Si O O O Si O O Si O Si O O Si Si O O O O O Hf O O O Hf O O O O O O O O O Hf O Hf O O O O O O O Hf O O O O O Hf O Hf O O O Hf O Hf Hf Hf O O O Hf O Hf Hf O O O Hf Hf O Hf O Hf O O Hf O O O Hf O Hf Hf Hf O Hf O O O Nd Sr Sr Sr O O O Sr O Nd Sr Sr O O O O", "tags": "11000011000111110101000110110001100010001001010111000100100101010110100021211122221122221212212211122111121222221212111121122122212211111212211111111111111111111", "positions_angstrom": [[10.026, 4.178, 12.104], [0.736, 1.244, 9.349], [7.84, 9.416, 5.714], [8.157, 5.403, 7.504], [1.144, 0.239, 5.961], [3.814, 4.537, 5.702], [5.773, 8.834, 10.497], [6.598, 0.888, 9.796], [5.002, 1.686, 6.236], [2.759, 5.348, 6.664], [5.724, 2.92, 5.491], [4.064, 1.164, 11.852], [4.148, 10.477, 9.384], [3.343, 0.201, 10.755], [9.465, 8.271, 14.821], [4.146, 6.968, 12.116], [7.448, 3.324, 9.012], [10.105, 5.477, 11.134], [1.737, 1.59, 8.083], [3.441, 9.271, 11.57], [8.158, 5.497, 5.876], [0.932, 2.723, 5.763], [3.029, 6.828, 6.083], [9.277, 5.115, 9.777], [9.513, 8.293, 11.809], [9.995, 9.21, 8.767], [9.938, 8.6, 10.241], [0.454, 2.846, 11.854], [6.322, 9.556, 6.28], [4.019, 7.942, 6.698], [8.679, 4.283, 8.554], [5.038, 5.768, 10.074], [9.25, 6.696, 11.873], [1.177, 5.092, 6.563], [6.14, 9.698, 7.898], [0.122, 8.522, 5.718], [6.673, 0.72, 12.587], [4.744, 5.787, 8.56], [5.435, 4.437, 5.945], [9.903, 0.354, 8.816], [0.442, 8.191, 14.231], [5.652, 0.36, 5.62], [0.051, 3.935, 6.341], [4.802, 1.191, 14.407], [9.838, 3.474, 7.736], [5.0, 3.013, 10.072], [8.956, 8.503, 7.754], [1.781, 0.403, 10.374], [7.076, 9.778, 13.276], [6.132, 2.366, 9.18], [4.578, 7.365, 8.135], [5.369, 8.294, 5.866], [9.338, 4.465, 5.387], [4.863, 8.365, 11.812], [8.583, 6.984, 5.476], [2.973, 9.179, 6.608], [0.164, 2.426, 10.251], [1.333, 9.26, 6.565], [5.412, 1.902, 7.782], [2.044, 3.124, 11.943], [9.041, 8.372, 6.132], [1.534, 9.201, 14.961], [1.845, 1.586, 6.463], [8.233, 9.138, 12.314], [5.596, 4.886, 7.507], [5.309, 1.523, 12.908], [5.746, 10.072, 9.406], [3.397, 1.702, 6.054], [7.419, 10.054, 14.824], [3.217, 5.222, 8.247], [0.969, 8.95, 8.121], [6.674, 5.241, 5.246], [6.459, 7.73, 23.089], [3.045, 4.666, 17.306], [10.415, 5.991, 23.462], [9.352, 7.475, 17.541], [1.333, 10.079, 16.858], [9.099, 2.442, 19.787], [2.357, 9.487, 23.51], [5.162, 9.479, 23.459], [2.676, 4.232, 21.686], [10.456, 4.243, 21.499], [0.767, 0.558, 18.718], [7.272, 3.753, 15.314], [2.358, 5.982, 23.503], [7.932, 0.733, 21.698], [6.458, 0.73, 23.086], [7.604, 9.484, 23.515], [9.941, 4.232, 19.232], [10.462, 0.734, 21.502], [1.33, 1.385, 15.95], [10.408, 2.495, 23.453], [2.681, 0.732, 21.694], [5.506, 7.748, 18.494], [5.212, 7.724, 21.5], [7.934, 7.737, 21.704], [1.692, 3.347, 16.301], [9.831, 10.239, 16.814], [0.982, 5.744, 19.319], [5.205, 4.229, 21.493], [2.352, 2.486, 23.504], [3.18, 0.163, 17.604], [2.579, 0.752, 19.417], [9.329, 9.316, 19.817], [5.022, 3.43, 15.043], [10.464, 7.748, 21.51], [0.113, 3.847, 15.438], [7.928, 4.238, 21.692], [3.796, 5.981, 21.976], [7.599, 2.484, 23.504], [9.046, 5.987, 21.988], [1.208, 4.236, 23.082], [8.317, 8.806, 16.451], [5.211, 0.726, 21.498], [3.34, 2.562, 19.79], [5.161, 5.975, 23.454], [3.465, 7.878, 18.728], [7.508, 9.894, 17.91], [10.317, 7.586, 19.232], [5.473, 6.498, 16.744], [5.157, 2.482, 23.451], [3.549, 9.52, 19.897], [0.917, 6.676, 14.338], [1.214, 7.737, 23.092], [1.208, 0.736, 23.087], [3.751, 6.11, 19.77], [3.797, 9.483, 21.981], [7.604, 5.98, 23.513], [9.041, 2.487, 21.979], [3.749, 7.619, 16.723], [10.414, 9.495, 23.473], [3.792, 2.483, 21.974], [5.365, 2.631, 16.826], [4.921, 5.416, 15.135], [8.893, 4.539, 17.64], [7.223, 3.47, 17.221], [6.977, 7.369, 15.938], [6.454, 4.231, 23.081], [9.111, 0.55, 18.65], [9.05, 9.487, 21.993], [2.682, 7.735, 21.697], [2.608, 4.454, 19.148], [8.2, 1.787, 17.292], [8.933, 6.046, 19.907], [0.352, 8.694, 12.642], [6.506, 6.374, 19.882], [2.227, 1.148, 13.728], [9.213, 5.72, 15.34], [2.352, 7.546, 10.054], [10.535, 1.703, 12.894], [1.49, 8.399, 18.292], [6.178, 5.12, 18.023], [5.523, 0.245, 16.71], [5.422, 3.147, 12.95], [3.958, 4.326, 11.501], [9.264, 1.806, 14.982], [3.192, 6.945, 14.452], [3.044, 3.326, 14.802], [5.71, 8.846, 13.119], [1.05, 3.316, 18.368], [1.112, 5.892, 10.826]]}, "notes_on_the_results": {"known_limit": "Where our DFT code holds a lanthanide's 4f shell in the core, it uses pslibrary's PAW files with an added f projector. That projector was set by agreement with VASP, so a repeat in VASP isn't wholly independent. "}, "run_times": ["melt and quench of 2 cells with the learned potential PET-MAD, 64 runs (161 atoms): 1,930 to 5,712 s each on 4 vCPUs (AMD EPYC, Intel Xeon).", "r²SCAN relaxation in our DFT code, 128 runs (161 atoms): 146 to 1,354 s each on 16 vCPUs (AMD EPYC, Intel Xeon).", "HSE06 single point in our DFT code, 4 runs (161 atoms): 535 to 1,103 s each on 16 vCPUs (AMD EPYC, Intel Xeon)."]}